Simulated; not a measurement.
{"film": "amorphous Ga–Zn oxide (Ga:Zn = 5:1)", "defect": "an oxygen vacancy", "method": "Plane-wave PAW DFT in VASP 6.6.1, with the potentials In_d, Ga_d_GW, Zn, O and H, at 450 eV, in a periodic amorphous cell of about 72 metal atoms, made self-consistent at the one k-point (¼, ¼, ¼). Each run begins with a rough one in PBEsol, which in a charged cell gives a BRMIX warning, as it starts from neutral atoms. Every run is a single point at a structure that r²SCAN relaxed in our DFT code, in a cell that a learned potential had quenched. A defect's structure is a minimum from a search about one site. It needn't be the lowest there, nor its charge the stable one. The cell has one defect for about 100 O, and a uniform background cancels any charge. Its O are matched to the perfect film's by the least movement, which also names any vacant site, and a distance from the defect is from the nearest of that site and its H. The O K edge is the absorption of X-rays by one O's 1s electron, in the dipole approximation, as the mean of three polarisations. The cell is made self-consistent, without spin, with a whole 1s electron or half of one taken from that O and from the cell, in the meta-GGA r²SCAN or LAK. With that density held, the empty levels are found at four special k-points. A line's energy is its level, plus the cost in total energy of the whole hole in the same functional, plus one constant for each method, which puts crystalline ZnO's highest peak at 537.6 eV, the median of seven published spectra, which span 1.1 eV. Lines are Gaussians, 1 eV wide at half height, and there are no vibrations or excitations of a second electron. Everything is for 528 to 548 eV. The edge is where the cross-section first reaches 0.25 Mb, the mean energy is weighted by it, and a peak is a maximum that stands out by 3% of the highest. An initial-state shift is the depth of r²SCAN's 1s level with no hole, less the mean in the perfect cell. For that, the levels of the half of the atoms that lie furthest from the defect are aligned with the perfect cell's. The O is the hydroxyl's, or at a vacancy the one within 4 Å whose level the vacancy changes most, up or down. It's compared with the O at the same site of the perfect film. A film's spectrum would be the mean over all its O. In, Ga and Zn count as bonded to O within 2.65, 2.35 and 2.5 Å, and to H within 2.45, 2.2 and 2.25, and H to O within 1.3.", "film's_making": "The film is modelled by 8 cubic, periodic and stoichiometric cells of 174 atoms, with no surface and no hydrogen of their own. A learned potential cooled each from a melt, at 10 K/ps from 1,900 to 700 K, at no pressure. r²SCAN relaxed the cells to zero pressure, though a cube keeps a shear stress of about 1 GPa, and aged them: it put a vacancy (neutral, and +2) or a proton at each O, or a hydride beside each metal atom, relaxed, undid that and relaxed again, and kept any form that was over 0.04 eV lower with no O–O or metal–metal bond. A wider search can still find lower ones. A sputtered or ALD film isn't made so, and its structure may differ.", "known_errors": "At three sites in r²SCAN with a whole hole, a 3×3×3 mesh in place of the four k-points changed the cross-section by 1% on average, and moved the edge and peaks by at most 0.1 eV, though a faint peak can come or go. No larger cell was tried, and no second code has repeated a spectrum.", "lab_check": "Six measured peaks of crystalline β-Ga₂O₃, In₂O₃ and Mg(OH)₂ were compared with our nearest ones. On the scale that we had fixed beforehand, from the highest peaks of ZnO and MgO, r²SCAN's with a whole hole were 1.0 eV off on average, or 30% of the peaks' spacing, which misses our bar of 15%. That matched different peaks of MgO, so after seeing the spectra we set the scale here on ZnO alone. On it the miss is 0.5 eV (15%) with a whole hole in either functional, which is no fresh test. Half a hole does as well on the oxides, but gives no separate first peak in the hydroxide. The heights weren't checked, and we found no measured spectrum of a film like these or of a defect.", "series": "O K edges: oxygen vacancies in amorphous Ga–Zn oxide (Ga:Zn = 5:1)", "cell": {"name": "cell 2, site 108", "atoms_with_no_defect": "Ga60 Zn12 O102", "side_Å": 12.89, "film's_density_g/cm³": 5.2}, "charge": "0", "metals_about_the_vacant_site_in_the_perfect_film": "Ga3", "atoms_within_4_Å_of_the_defect_or_described_below,_by_their_numbers_in_this_cell,_xyz_in_Å": "the vacant site: 0.00 0.00 0.00; Ga 8: 0.93 0.98 -0.62; Ga 47: -1.47 0.65 -0.36; O 157: 1.80 -0.13 0.61; Ga 20: 0.68 -0.50 2.01; O 117: -1.03 -1.35 2.17; O 88: -2.34 0.81 1.32; O 153: 1.65 0.84 -2.31; O 85: 1.62 2.54 0.13; O 125: -2.69 -0.51 -1.28; O 104: 1.21 -2.05 -2.04; O 119: 0.88 1.16 2.81; Ga 27: 1.06 -0.70 -3.18; O 74: -2.64 2.04 -0.85; Ga 51: 2.07 2.35 1.92; O 137: -0.72 -0.30 -3.59; O 123: 1.35 -2.05 2.79; Ga 35: -2.69 -0.50 2.55; Ga 41: -2.08 -1.28 -2.85; O 107: 0.48 -3.76 1.01; Zn 67: 3.77 -0.48 1.05", "O": "atom 153", "is": "the most changed O within 4 Å", "neighbours_(and_how_many_O_each_metal_has)": "Ga at 1.84 Å (3 O), Ga at 1.86 Å (4 O), Zn at 1.87 Å (4 O)", "from_the_defect_Å": 2.96, "in_the_perfect_film": "Ga at 1.77 Å (4 O), Zn at 1.86 Å (4 O), Ga at 1.88 Å (4 O)", "moved_from_there_Å": 0.13, "initial-state_shift_in_r²SCAN_eV": -0.02, "of_which_the_change_from_the_perfect_film_eV": -0.38, "absorption_in_the_perfect_film": {"cross-section_in_Mb_at_every_0.5_eV_from_528_eV": {"r²SCAN, whole hole": "0.00 0.00 0.00 0.00 0.00 0.00 0.00 0.01 0.04 0.13 0.24 0.45 0.72 0.92 1.06 1.25 1.17 0.95 0.99 1.06 0.94 0.75 0.59 0.54 0.55 0.51 0.43 0.38 0.38 0.41 0.38 0.36 0.39 0.39 0.35 0.36 0.40 0.45 0.42 0.40 0.42", "r²SCAN, half a hole": "0.00 0.00 0.00 0.00 0.00 0.00 0.00 0.01 0.03 0.09 0.20 0.35 0.52 0.64 0.85 1.09 1.17 1.17 1.14 1.10 1.11 1.01 0.88 0.86 0.84 0.73 0.59 0.51 0.52 0.49 0.44 0.46 0.50 0.46 0.41 0.42 0.47 0.49 0.47 0.48 0.51", "LAK, whole hole": "0.00 0.00 0.00 0.00 0.00 0.00 0.00 0.02 0.07 0.15 0.28 0.50 0.77 0.96 1.11 1.20 1.01 0.88 1.00 0.99 0.83 0.69 0.57 0.54 0.53 0.47 0.40 0.37 0.39 0.40 0.36 0.35 0.38 0.38 0.35 0.34 0.38 0.43 0.41 0.41 0.44"}, "peaks_in_eV_(and_Mb)": {"r²SCAN, whole hole": "535.6 (1.27), 537.4 (1.06), 544.3 (0.40), 546.6 (0.45)", "r²SCAN, half a hole": "536.5 (1.17), 544.0 (0.50)", "LAK, whole hole": "535.4 (1.20), 537.2 (1.02), 544.3 (0.39)"}, "edge_eV": {"r²SCAN, whole hole": 533.03, "r²SCAN, half a hole": 533.17, "LAK, whole hole": 532.92}, "mean_energy_eV": {"r²SCAN, whole hole": 539.02, "r²SCAN, half a hole": 539.51, "LAK, whole hole": 538.95}}, "absorption_with_the_defect": {"cross-section_in_Mb_at_every_0.5_eV_from_528_eV": {"r²SCAN, whole hole": "0.00 0.00 0.00 0.00 0.00 0.00 0.00 0.01 0.03 0.10 0.30 0.56 0.72 0.91 1.19 1.20 1.02 0.93 0.99 0.98 0.87 0.72 0.70 0.70 0.66 0.60 0.49 0.41 0.37 0.32 0.30 0.33 0.35 0.35 0.36 0.38 0.38 0.35 0.35 0.36 0.36", "r²SCAN, half a hole": "0.00 0.00 0.00 0.00 0.00 0.00 0.01 0.03 0.07 0.16 0.29 0.39 0.47 0.68 0.97 1.12 1.10 1.07 1.07 1.04 1.00 0.99 1.00 1.01 1.01 0.87 0.68 0.56 0.46 0.40 0.41 0.44 0.44 0.43 0.44 0.43 0.40 0.41 0.42 0.40 0.40", "LAK, whole hole": "0.00 0.00 0.00 0.00 0.00 0.00 0.00 0.02 0.05 0.14 0.34 0.57 0.73 0.96 1.22 1.15 0.96 0.92 0.96 0.92 0.78 0.67 0.68 0.66 0.62 0.55 0.46 0.40 0.36 0.31 0.30 0.33 0.36 0.35 0.34 0.36 0.37 0.35 0.35 0.36 0.36"}, "peaks_in_eV_(and_Mb)": {"r²SCAN, whole hole": "535.2 (1.24), 537.2 (1.00), 545.7 (0.38)", "r²SCAN, half a hole": "535.6 (1.13), 543.8 (0.44)", "LAK, whole hole": "535.1 (1.23), 537.0 (0.96)"}, "edge_eV": {"r²SCAN, whole hole": 532.9, "r²SCAN, half a hole": 532.83, "LAK, whole hole": 532.8}, "mean_energy_eV": {"r²SCAN, whole hole": 538.86, "r²SCAN, half a hole": 539.31, "LAK, whole hole": 538.8}}, "change_from_the_perfect_film_eV": {"edge": {"r²SCAN, whole hole": -0.12, "r²SCAN, half a hole": -0.34, "LAK, whole hole": -0.12}, "mean energy": {"r²SCAN, whole hole": -0.17, "r²SCAN, half a hole": -0.2, "LAK, whole hole": -0.15}}, "run_times": ["r²SCAN ground state, with core levels and field gradients, in VASP, 2 runs (173 to 174 atoms): 493 to 624 s each on 16 vCPUs (AMD EPYC, Intel Xeon).", "r²SCAN single point with a core hole, and its absorption at that density, in VASP, 2 runs (173 to 174 atoms): 3,818 to 3,843 s each on 16 vCPUs (AMD EPYC, Intel Xeon).", "r²SCAN single point with half a core hole, and its absorption at that density, in VASP, 2 runs (173 to 174 atoms): 1,567 to 2,652 s each on 16 vCPUs (AMD EPYC).", "LAK single point with a core hole, and its absorption at that density, in VASP, 2 runs (173 to 174 atoms): 2,525 to 2,778 s each on 16 vCPUs (AMD EPYC, Intel Xeon).", "LAK ground state, with core levels and field gradients, in VASP, 2 runs (173 to 174 atoms): 566 to 748 s each on 16 vCPUs (AMD EPYC, Intel Xeon)."]}